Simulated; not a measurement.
{"formula": "GaTe", "space_group": "C2/m", "property": "point defect", "of": {"defect": "Ga vacancy", "site": ["Ga", "4i", 0.2604, 0, 0.6986]}, "method": {"name": "r²SCAN+rVV10 supercell at one k-point, searched from several starting structures in PBEsol, corrected for its size, and set against HSE06's band edges", "program": "VASP 6.6.1, with our DFT code for the band edges and the permittivity, and pydefect 0.10.1 for the correction", "known_error": "This sort of defect wasn't checked systematically, but donors' levels deeper than 0.1 eV were 0.4 eV from measured ones on average, and anion vacancies' 0.6 eV; formation energies were 0.5 eV off for Schottky and Frenkel pairs, nearly all in halides, and a like calculation of neutral oxygen vacancies was 0.8 eV off."}, "notes": ["Charges from +3 to −3 were calculated, in a supercell of 48 atoms whose images lie 10.7 Å apart. There, at one mean-value k-point, away from Γ, VASP relaxed 24 defect structures with PBEsol, and then, with r²SCAN+rVV10, the best at each charge that the defect held. A relaxation stops, often at its first step in the second functional, once it is predicted to gain under 4 meV more in the first or 8 meV in the second, and that gain is counted. One that runs out of steps may have up to 50 meV left. The size correction (after Kumagai and Oba) uses a static permittivity of 7.7 to 12.3 by axis. Of three sites it is on the one that is lowest at a charge of +1, by 0.13 and 0.62 eV in PBEsol. Its other charges were started only there, and on another site its levels may differ.", "The remaining notes are on the crystal's structure and ground state.", "The gap in r²SCAN+rVV10 is typically 20 to 30% too narrow, by our tests."], "caution": "Some of these results are doubtful; see the notes after them.", "values": {"host_band_gap_eV": 1.68, "stable_charges": null, "transition_levels": [{"charges": "0/-1", "above_valence_band_eV": null, "below_conduction_band_eV": null}, {"charges": "-1/-2", "above_valence_band_eV": 1.26, "below_conduction_band_eV": 0.42}, {"charges": "-2/-3", "above_valence_band_eV": 1.37, "below_conduction_band_eV": 0.31}], "formation_energy_with_fermi_level_at_valence_band_top_eV": {"+1": 1.93, "0": null, "-1": 1.7, "-2": 2.96, "-3": 4.33}, "formation_energy_with_fermi_level_in_mid_gap_eV": null, "growth_for_these_energies": {"favours_the_defect": "most", "chemical_potentials_from_elements_at_0_K_eV": {"Ga": -0.58}, "in_equilibrium_with": ["solid Ga₇Te₁₀ from the Materials Project"]}, "opposite_growth": {"chemical_potentials_from_elements_at_0_K_eV": {"Ga": 0.0}, "in_equilibrium_with": ["elemental Ga"], "adds_to_formation_energy_eV": 0.58}, "unpaired_electrons": {"-1": 0, "-2": 1, "-3": 0}, "capture_of_a_carrier": {"charge_before": -2, "captures": "hole", "zero_phonon_line_eV": 1.26, "relaxation_energy_eV": 0.22, "mean_phonon_energy_meV": 11, "huang_rhys_factor": 20.4, "classical_barrier_to_nonradiative_capture_eV": 1.22, "emission_peak_if_radiative_eV": 1.04, "emission_width_at_300_K_eV": 0.25}}, "structure": {"cell": {"a": 17.595, "b": 4.084, "c": 10.543, "beta": 105.3}, "sites": [["Ga", "4i", 0.0629, 0, 0.0824], ["Ga", "4i", 0.2604, 0, 0.6986], ["Ga", "4i", 0.3623, 0, 0.583], ["Te", "4i", 0.0409, 0, 0.3253], ["Te", "4i", 0.3395, 0, 0.3249], ["Te", "4i", 0.345, 0, 0.9482]], "relaxed_in": "r²SCAN+rVV10", "starting_structure": "a measured one from the Crystallography Open Database"}, "ground_state": {"method": "r²SCAN+rVV10", "program": "our DFT code", "energy_above_hull_meV_per_atom": 0, "magnetic_order": "none"}, "notes_on_the_results": {"notes": ["Aligned by the mean electrostatic potential, HSE06's valence-band top lies 0.16 eV below r²SCAN+rVV10's, and its conduction-band bottom 0.24 eV above r²SCAN+rVV10's, whose gap is 1.28 eV with the supercell's settings. These values leave out spin–orbit coupling, which narrows the ground state's gap by 0.05 eV. Unless it is said below, a deep level stays put while those edges move, so its depth changes by that edge's shift.", "It isn't known whether the defect can turn positive.", "At a charge of −1, one Ga atom nearby moves 1.2 Å, to lie between two empty sites, and then has 6 Te at 2.91 to 3.00 Å. At a charge of −2, with one unpaired electron and 32% of the atoms' spin on one Ga, one Ga atom nearby moves 1.2 Å, to lie between two empty sites, and then has 6 Te at 3.00 to 3.18 Å. At a charge of −3, one Ga atom nearby moves 1.2 Å, to lie between two empty sites, and then has 6 Te at 3.12 to 3.45 Å and 3 Ga at 3.73 to 3.76 Å.", "At a charge of +1 it or the atoms near it can rearrange, but the best such structure that was found misses being stable by 0.28 eV where it comes nearest: one Te atom nearby moves 1.3 Å towards the site, and then has 3 Ga at 2.65 to 2.76 Å.", "At a charge of −2 the defect can capture a hole from the valence-band top, which frees 1.26 eV. The atoms then move, by 4.7 amu^½ Å in mass-weighted distance, and give 0.22 eV to phonons, so the emission peaks at 1.04 eV. Of that relaxation, 0.03 eV is the correction for the cell's size, mostly for the ions' polarisation beyond it. The motion and its forces are only those within the cell. By the forces that set off that motion, the phonons' mean energy is 11 meV, and so the Huang–Rhys factor is 20. That makes the band 0.12 eV wide at half its height in the cold, and 0.25 eV at 300 K. The two states' parabolas cross 1.2 eV up, which is the classical barrier to capture without light. Any error in HSE06's gap passes into these energies. Stiff modes rule the phonons' mean energy, so the Huang–Rhys factor is a lower bound. In our tests in GaN, this method's emission peaks were 0.15 to 0.9 eV too low.", "The charge +1 would be stable if its energy weren't taken to move with the valence-band top from r²SCAN to HSE06. In our runs HSE06 gave about two thirds of such defects a positive charge, so any level near that band may be wrong, and +1 may be stable. The hole at a charge of 0 may then be deep, so that charge's energy and levels aren't settled. That charge may be the lowest in mid-gap, so the energy there isn't settled. Two or more of the vacancy's holes can bond the anions around it in many ways, and the search began from few of those. In our tests on cations' vacancies a wider one lowered some states by over 1 eV, and changed the stable charges of 25 of 38, mostly by adding a positive one low in the gap. So at the charges that hold that many holes the energy may be too high, and a stable charge or a level may be missing or wrong.", "These numbers aren't settled, and are only for information. The charges that came out stable are 0, −1, −2 and −3. With the Fermi level at the valence-band top, the formation energy came out at 1.64 eV at a charge of 0. Counted from the valence-band top, the runs put the level (0/−1) at 0.05 eV. In mid-gap the formation energy came out at 0.85 eV.", "With the Fermi level at the valence-band top, the formation energy is 4.08 eV at a charge of +3. By these runs that charge is never stable, and in a larger cell the defect may not keep it.", "With the Fermi level less than 0.24 eV below the conduction-band bottom its energy is below zero, so it would form until it had pushed the Fermi level back.", "The size correction reaches 1.9 eV, so the energy at a charge of −3 is less sure. The charge −2 is stable by only 0.05 eV, which is within this method's error, so it may not be stable at all. Only the nearest neighbours are listed, so longer bonds may be left out."]}, "run_times": {"this_property": ["Our DFT code, r²SCAN single point, 2 runs (12 atoms): 7 s (36 k-points) and 12 s (120 k-points) on 4 vCPUs (AMD EPYC).", "Our DFT code, r²SCAN single point with band energies (12 atoms, 36 k-points, bands at 63 k-points): 13 s on 16 vCPUs (AMD EPYC).", "Our DFT code, r²SCAN single point with band energies, 4 runs (12 atoms): from 7 s (36 k-points, bands at 11 k-points) to 15 s (60 k-points, bands at 4 k-points) on 4 vCPUs (AMD EPYC), summing to 44 s.", "Our DFT code, HSE06 single point with band energies (12 atoms, 60 k-points, bands at 5 k-points): 2.7 min on 32 vCPUs (AMD EPYC).", "Our DFT code, r²SCAN DFPT Γ-point phonons, permittivity and Born charges with their ground state (12 atoms, 60 k-points, further k-points of its own for the field's response): 3.0 min on 16 vCPUs (AMD EPYC).", "pydefect, finite-size charge corrections, 28 runs: 2 to 4 s each on 4 vCPUs, summing to 74 s.", "Its runs, timed or not, include those on the perfect crystal, and any on an element, but not those behind its hull of competing phases."]}}